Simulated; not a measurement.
{"formula": "Ti3Cu4", "space_group": "I4/mmm", "property": "plasma frequency and Fermi velocity", "method": {"name": "r²SCAN", "program": "The DFT code and BoltzTraP2 26.3.1", "known_error": "In our tests on 28 metals, its plasma frequencies missed the measured ones by 13% in the median and were mostly too high, most of all in the magnets Fe and FeSn, at 1.7 and 2.6 times the measured."}, "notes": ["BoltzTraP2 interpolated the bands from 288 irreducible k-points. The sums over the Fermi surface are at 300 K, without spin–orbit coupling. The plasma frequency is Drude's, unscreened. All electrons are taken to have one mean free path λ, which isn't calculated. Correlations that make electrons heavier are left out.", "These are the figures of the magnetic order that is given, and can change much with that order.", "The remaining notes are on the crystal's structure and ground state.", "r²SCAN can give a metal moments that are too large, or that the real one lacks, and can choose the wrong order."], "caution": "The crystal's structure or ground state is in some doubt; see the notes after the results.", "structure": {"cell": {"a": 3.113, "c": 19.793}, "sites": [["Ti", "2a", 0, 0, 0], ["Ti", "4e", 0, 0, 0.293], ["Cu", "4e", 0, 0, 0.1342], ["Cu", "4e", 0, 0, 0.4295]], "relaxed_in": "r²SCAN", "starting_structure": "a measured one from the Crystallography Open Database"}, "values": {"plasma_frequency_eV": 3.27, "rms_fermi_velocity_1e5_m_per_s": 4.09, "resistivity_times_mean_free_path_1e-16_ohm_m2": 19.4, "lowest_plasma_frequency_eV": 1.8, "highest_plasma_frequency_eV": 3.8, "resistivity_times_mean_free_path_along_best_axis_1e-16_ohm_m2": 14.4, "resistivity_times_mean_free_path_along_worst_axis_1e-16_ohm_m2": 60.9}, "ground_state": {"method": "r²SCAN", "program": "dft", "energy_above_hull_meV_per_atom": 0, "magnetic_order": "antiferromagnetic", "kind_of_order_is_decided_in_this_method": false}, "notes_on_the_results": {"notes": ["The plasma frequency is 3.80 eV in the ab plane and 1.80 along c, with a root mean square of 3.27.", "The resistivity times λ is 14.4 × 10⁻¹⁶ Ω m² in the ab plane and 60.9 along c, with a harmonic mean of 19.4.", "The remaining notes are on the crystal's structure and ground state.", "The magnetic order is undecided, since the lowest states are too close to rank with confidence."]}, "run_times": {"this_property": ["r²SCAN single point with band energies, 5 runs (14 atoms, 512 k-points, spin-polarised): from 23 s (bands at 135 k-points) to 1.7 min (bands at 320 k-points) on 16 vCPUs (AMD EPYC), summing to 4.5 min.", "BoltzTraP2, band interpolation and Boltzmann transport, 3 runs (14 atoms, 14 bands): from 6 s (63 irreducible k-points) to 6 s (288 irreducible k-points) on 4 vCPUs (AMD EPYC), summing to 18 s.", "Together these used 73 vCPU-minutes."]}}